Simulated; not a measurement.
{"formula": "Ti2MnIr", "space_group": "Fm-3m", "property": "orbital make-up of the electronic states", "method": {"name": "r²SCAN, with Löwdin's projections of the states", "program": "our DFT code", "known_error": "In our tests on 61 crystals, our DFT code and VASP agreed within 0.05 eV on a centre and 1 point on a share nine times in ten, but another choice of orbitals often changes a share by 10 to 60% of itself, and typically moves a centre by 0.1 eV, or by 0.3 for an early metal's d and 0.7 for a metal's p."}, "notes": ["Our DFT code projects the states on free atoms' orbitals, made orthogonal by Löwdin's method, and our own script averages over energy, so counts and shares are approximate.", "A shell's centre is the mean energy of the middle 80% of its filled states, over all its element's atoms, and its marks are the means around their 10% and 90% points. Its count includes its share of the bonds, so a formally empty shell has one too.", "Energies are from the Fermi level, and states are counted down to −12 eV, or −17 for Ti 3d. A shell may have gaps between its marks, so its centre is a mean and needn't be a level. Weight in a distant band can pull a mark far out, and the centre too.", "Densities of states are of both spins, and are converged to about 5%, except beside narrow peaks and in dips. Those at the Fermi level are averaged over about 0.1 eV, so beside a steep edge they take in its tail.", "The rest of the states lies in shells that aren't named, such as most elements' outer s, or in no orbital, as between the atoms. Most metals' empty p shells aren't projected on, so their neighbours' counts and shares take in part of that weight.", "These states are calculated without spin–orbit coupling, which would split Ir 5d."], "structure": {"cell": {"a": 6.063}, "sites": [["Ti", "8c", 0.25, 0.25, 0.25], ["Mn", "4a", 0, 0, 0], ["Ir", "4b", 0.5, 0.5, 0.5]], "relaxed_in": "r²SCAN", "starting_structure": "a calculated one from the Open Quantum Materials Database"}, "values": {"filled_shells": {"Ti 3d": {"electrons_per_atom": 2.9, "centre_eV": -2.63, "lower_mark_eV": -4.9, "upper_mark_eV": -1.1}, "Mn 3d": {"electrons_per_atom": 6.0, "centre_eV": -1.52, "lower_mark_eV": -3.5, "upper_mark_eV": -0.9}, "Ir 5d": {"electrons_per_atom": 7.9, "centre_eV": -4.12, "lower_mark_eV": -5.0, "upper_mark_eV": -2.5}}, "states_at_the_fermi_level_per_eV_per_atom": 0.2, "mean_states_per_eV_per_atom_in_ranges_from_the_fermi_level": {"−1.5 to 0 eV": 1.05, "−0.3 to 0 eV": 0.12, "0 to 0.3 eV": 0.23, "0 to 1.5 eV": 1.27}, "shares_at_the_fermi_level_percent": {"Ti 3d": 46, "Mn 3d": 21, "Ir 5d": 5, "the rest": 28}, "states_at_the_fermi_level_per_eV_per_atom_of_its_element": {"Ti 3d": 0.18, "Mn 3d": 0.17, "Ir 5d": 0.04}}, "ground_state": {"method": "r²SCAN", "program": "our DFT code", "energy_above_hull_meV_per_atom": 0, "magnetic_order": "none"}, "notes_on_the_results": {"notes": ["Within 1.5 eV of the Fermi level the density of states, per eV and atom and averaged over about 0.1 eV, is highest (2.78) at −1.45 eV. It stays above half of that from −1.73 to −1.02 eV, which reaches beyond those 1.5 eV. Within 1.5 eV of the Fermi level it is lowest (0.12) at −0.20 eV.", "The remaining notes are on the crystal's structure and ground state.", "Spin–orbit coupling takes the ground state's density of states at the Fermi level from 0.20 to 0.15 per eV per atom."]}, "run_times": {"this_property": ["Our DFT code, r²SCAN single point with density of states (4 atoms, 10×10×10 k-mesh, 19×19×19 k-mesh for the density of states): 12 s on 4 vCPUs (AMD EPYC)."]}}